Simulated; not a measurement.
{"formula": "Ir2Sn3", "space_group": "P6_3/mmc", "property": "Mössbauer parameters", "of": {"nucleus": "193Ir"}, "method": {"name": "r²SCAN", "program": "dft", "known_error": "These runs use's own PAW data, which differ from the ground state's."}, "notes": ["Spin–orbit coupling is left out, which can move the gradients at and beside Ir and Sn. In our tests it moved some heavy elements' by next to nothing, and Bi's in Bi₂Se₃ by over half."], "values": {"sites": {"Ir": {"isomer_shift_mm_per_s": -0.08, "quadrupole_splitting_mm_per_s": -3.36, "Vzz_1e21_V_per_m2": -21.8, "asymmetry": 0, "Vzz_axis": "along c (along its bonds to Ir and Sn)"}}}, "structure": {"cell": {"a": 4.231, "c": 13.31}, "sites": [["Ir", "4f", "1/3", "2/3", 0.1455], ["Sn", "2b", 0, 0, 0.25], ["Sn", "4f", "1/3", "2/3", 0.5672]], "relaxed_in": "r²SCAN", "starting_structure": "a calculated one from the Alexandria database"}, "ground_state": {"method": "r²SCAN", "program": "dft", "energy_above_hull_meV_per_atom": 21, "magnetic_order": "none"}, "notes_on_the_results": {"notes": ["The parameters are for atoms at rest. Velocities are for the γ ray of 73 keV. The splitting has the sign of eQVzz, for the ground level's tabulated quadrupole moment Q of +751 mb (Stone, IAEA, INDC(NDS)-0833, 2021).", "By Löwdin's projections in the DFT code, Ir's d orbitals hold 8.23 electrons, and dxy + dx²−y² − (dxz + dyz)/2 − dz² is +0.07, with z along the axis of Vzz. These counts move charge from anions to cations, so they compare only between sites with like neighbours, and to about 0.03 electron. A positive imbalance makes Vzz more positive, but uneven p orbitals, which aren't counted, often outweigh it.", "The isomer shift is against Ir metal, from the density at the nucleus by a straight line that is fitted to the measured shifts of 7 sites. So few sites make the known error itself unsure, and five of them are complex ions, which we calculated in salts of our own choice."]}, "run_times": {"this_property": ["r²SCAN single point with electric field gradients (10 atoms, 2,527 k-points): 3.2 min on 4 vCPUs (Intel Xeon).", "r²SCAN single point with electric field gradients on a coarser k-mesh as a check (10 atoms, 1,125 k-points): 39 s on 4 vCPUs (Intel Xeon).", "r²SCAN single point (10 atoms, 576 k-points): 24 s on 4 vCPUs (AMD EPYC).", "Together these used 17 vCPU-minutes."]}}